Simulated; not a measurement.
{"formula": "MnCuGa", "space_group": "P-62m", "property": "a calculation that gave no result", "of": {"calculation": "magnetocrystalline anisotropy", "settings": {"functional": "r2SCAN", "self-consistent": false}}, "method": {"name": "magnetocrystalline anisotropy, for the crystal as relaxed in r²SCAN", "program": "dft"}, "notes": ["The remaining notes are on the crystal's structure and ground state.", "r²SCAN can give a metal moments that are too large, or that the real one lacks, and can choose the wrong order.", "r²SCAN's large moments on Mn made several metals' volumes over 5% too large in our tests."], "caution": "The crystal's structure or ground state is in some doubt; see the notes after the results.", "structure": {"cell": {"a": 7.045, "c": 2.88}, "sites": [["Mn", "3f", 0.3699, 0, 0], ["Cu", "1a", 0, 0, 0], ["Cu", "2d", "1/3", "2/3", 0.5], ["Ga", "3g", 0.7035, 0, 0.5]], "relaxed_in": "r²SCAN", "starting_structure": "a calculated one from the Alexandria database"}, "ground_state": {"method": "r²SCAN", "program": "dft", "energy_above_hull_meV_per_atom": 32, "magnetic_order": "antiferromagnetic"}, "notes_on_the_results": {"notes": ["The anisotropy is not settled, since spin–orbit coupling cants the spins or mixes the levels too strongly for second variation to hold. Second variation gives K = 0.53 MJ/m³, which isn't given as a value. Spin–orbit coupling is added to the collinear state by second variation. In r²SCAN the spin moments within atomic spheres are Mn ±3.81 and ±3.77; Ga ±0.07 and ±0.04 μB. The finest k-mesh has 1,536 points, with 140 empty bands and a smearing of 0.1 eV.", "The remaining notes are on the crystal's structure and ground state.", "The crystal lies 32 meV per atom above another structure of this formula, one from Alexandria in space group P6_3/mmc.", "In its magnetic order, a distortion strains the crystal by up to 0.3% and shifts atoms by up to 0.02 Å, which is averaged out in the structure that is given."]}, "run_times": {"this_calculation": ["r²SCAN single point with force-theorem magnetic anisotropy, 2 runs (18 atoms, 192 k-points, spin-polarised): 4.0 min and 17 min (1,536-point k-mesh for the non-self-consistent bands) on 16 vCPUs (Intel Xeon).", "pymatgen, Ewald sums of magnetic dipoles: 2 s on 4 vCPUs (Intel Xeon).", "Together these used 5.7 vCPU-hours."]}}